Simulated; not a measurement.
{"formula": "Sc4GaO", "space_group": "Cmcm", "property": "optical response and colour of a metal", "method": {"name": "r²SCAN", "program": "dft", "known_error": "In our tests on 21 metals, its reflectance near 633 nm missed the measured one by 4 percentage points in the median, but by 19 to 28 in copper, TiN and AuAl₂, and in an earlier test by 38 in VN."}, "notes": ["The spectrum is that of independent particles, without local fields or spin–orbit coupling. The free electrons' damping isn't calculated, but taken as 0.1 eV. The transitions between bands are smeared by 0.1 eV, and their lifetimes, which would smooth peaks and dips, are left out.", "A reflectance is a flat surface's at normal incidence, and the colour is that of its mirror reflection in daylight. They and ε are means over polarisations. The film is free-standing and has that mean ε, and the sunlight is AM1.5G. The sphere is far smaller than the wavelength, and a value for a range is a mean over photon energy.", "The lowest plasmon is taken as the first energy at which ε₁ rises through zero with an ε₂ under 2, or under 5 if that zero is sharp. The strongest peak of energy loss can lie far higher. Over 8 eV ε₁ often grazes zero, so the plasmon can be many eV wide, and another zero could have counted. Its energy hasn't been tested against measurement."], "values": {"unscreened_plasma_energy_of_free_electrons_eV": 2.35, "least_unscreened_plasma_energy_over_polarisations_eV": 1.85, "polarisation_of_plasmon_and_onset": "along a", "lowest_plasmon_eV": 9.27, "interband_onset_eV": null, "reflectance_percent": {"450 nm": 48, "550 nm": 50, "633 nm": 53, "650 nm": 53}, "permittivity_at_633_nm": {"ε1": 1.1, "ε2": 20}, "interband_ε2": {"0.5 eV": 44, "0.75 eV": 24, "1 eV": 22, "1.25 eV": 18, "1.5 eV": 20, "2 eV": 19, "3 eV": 11, "5 eV": 8.6}, "colour_CIELAB": {"L*": 76, "a*": 1, "b*": 3, "C*": 3}, "sunlight_absorbed_by_an_opaque_piece_percent": 49, "daylight_through_a_10_nm_film_percent": 27, "width_of_hyperbolic_range_eV": 0.0, "absorption_of_a_small_sphere_in_water_um2_per_um3": {"400 to 700 nm": 17, "700 to 1350 nm": 5.5}, "mean_interband_ε2_from_800_to_2500_nm": 24}, "structure": {"cell": {"a": 4.518, "b": 15.522, "c": 6.04}, "sites": [["Sc", "4a", 0, 0, 0], ["Sc", "4c", 0, 0.3969, 0.25], ["Sc", "8f", 0, 0.1952, 0.007], ["Ga", "4c", 0, 0.6047, 0.25], ["O", "4c", 0, 0.9038, 0.25]], "relaxed_in": "r²SCAN", "starting_structure": "a calculated one from the Alexandria database"}, "ground_state": {"method": "r²SCAN", "program": "dft", "energy_above_hull_meV_per_atom": 99, "magnetic_order": "none"}, "notes_on_the_results": {"notes": ["The free electrons' plasma energy is 2.35 eV (2.7 along a, 1.8 along b and 2.5 along c). The plasmon is given for light polarised along a, where the crystal conducts best. That polarisation's ε₁ first rises through zero at 0.90 eV, but with an ε₂ of 18 that is too damped to count as a plasmon. The lowest zero that is sharp, or has little loss, is the plasmon at 9.27 eV.", "For light polarised along a, the ε₂ of the transitions between bands is already over 1 at 0.3 eV, the lowest energy that is looked at, so no onset is given. A clear window, in which it stays under 1 just above the plasmon, is looked for only where the plasmon lies under 5 eV.", "At 633 nm, by axis, ε is 4.2 + 17i along a, −2.3 + 25i along b and 1.4 + 19i along c. Depending on the polarisation, it reflects 48% along a, 59% along b and 51% along c, a contrast of 11 points.", "The absorption of a small sphere of it in water has no strong, clear peak between 0.5 and 5 eV, but rises to 57 μm² per μm³ by 5 eV. The sphere's plasmon needs ε₁ near −3.5 and a small ε₂.", "From 3.53 eV to 4.97 eV, ε₁ is negative for one polarisation and positive for another, and that is the widest of several such stretches. But to count as hyperbolic it has to be larger in size than ε₂ in both, and no such range is 0.05 eV wide. Within that stretch it comes nearest at 3.88 eV, where ε is −2.5 + 10i along a, 1.3 + 8.3i along b and 1.4 + 8.1i along c."]}, "run_times": {"this_property": ["r²SCAN single point with independent-particle optics (12 atoms, 320 k-points, 103 empty bands): 53 min on 4 vCPUs (AMD EPYC)."]}}